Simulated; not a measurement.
{"formula": "BaTi5O11", "space_group": "P2_1/c", "property": "the electronic and static permittivities, Born charges and optical vibrations at Γ", "method": {"name": "the dielectric response, starting from the crystal as relaxed in BLYP", "program": "our DFT code", "run_in": "BLYP", "as_run": ["Our DFT code calculated the response to a field and the vibrations at Γ by perturbation theory in BLYP, for the relaxed crystal. The k-mesh may be coarse for the vibrations. It wasn't refined further, since a small error in their forces would change the static permittivity by under 4%."], "by_quantity": ["birefringence: BLYP, of the electrons alone, at long wavelengths; in size", "refractive index: BLYP, of the electrons alone, at long wavelengths"], "in_general": "Perturbation theory gives the electronic permittivity and, except in most magnets, the Born charges. Where it can't take the ground state's functional, another stands in. Harmonic vibrations give the ions' part. Against measurements, r²SCAN's electronic permittivity was typically 5% off (HSE06's 2%), at worst 31% high or 66% low, and the top frequency 3%. Across 120 crystals, r²SCAN's static permittivity was typically 4% off below 20, and 21% above. Our DFT code gives the electrons' response and force constants. A repeat uses VASP. Our own scripts take slopes where runs give only forces or Berry phases, impose symmetry and sum rules, find the modes, and apply Gonze and Lee's formulas."}, "notes": ["Our DFT code calculated the response to a field and the vibrations at Γ by perturbation theory in BLYP, for the relaxed crystal. The k-mesh may be coarse for the vibrations. It wasn't refined further, since a small error in their forces would change the static permittivity by under 4%."], "structure": {"cell": {"a": 7.709, "b": 14.385, "c": 10.154, "beta": 130.34}, "sites": [["Ba", "4e", 0.0483, 0.0816, 0.2526], ["Ti", "4e", 0.015, 0.6562, 0.6516], ["Ti", "4e", 0.2361, 0.18, 0.6869], ["Ti", "4e", 0.3032, 0.657, 0.0552], ["Ti", "4e", 0.4711, 0.5138, 0.7201], ["Ti", "4e", 0.5015, 0.1777, 0.0734], ["O", "4e", 0.0228, 0.6052, 0.8432], ["O", "4e", 0.0014, 0.7489, 0.0063], ["O", "4e", 0.2129, 0.5718, 0.6738], ["O", "4e", 0.2392, 0.2376, 0.8699], ["O", "4e", 0.2448, 0.0856, 0.0205], ["O", "4e", 0.2713, 0.7405, 0.8795], ["O", "4e", 0.2859, 0.0838, 0.5918], ["O", "4e", 0.3036, 0.5913, 0.2311], ["O", "4e", 0.4794, 0.2399, 0.2411], ["O", "4e", 0.5095, 0.0974, 0.9181], ["O", "4e", 0.5081, 0.5733, 0.1095]], "relaxed_in": "BLYP", "starting_structure": "a measured one from the Crystallography Open Database"}, "values": {"electronic_permittivity": 5.72, "static_permittivity": 69.2, "refractive_index": 2.392, "birefringence": 0.06, "lowest_optical_vibration_at_Γ_in_cm⁻¹": 47, "highest_vibration_at_Γ_without_the_longitudinal_shift_in_cm⁻¹": 807, "highest_vibration_at_Γ_with_the_longitudinal_shift_in_cm⁻¹": 825}, "notes_on_the_results": {"notes": ["Electronic permittivity ε∞, with the ions held: 5.68 along b, and from 5.60 to 5.89 in the plane of a and c, with a mean of 5.72. Well below the gap and above the vibrations, the mean gives a refractive index of 2.392, and the birefringence is 0.060.", "Born charges in e, as means over directions, with their range over an element's sites: Ba +2.97, Ti +5.03 to +6.11, O −3.01 to −2.44.", "Static permittivity, with the ions free and the cell held: 75.5 along b, and from 64.4 to 67.7 in the plane of a and c, with a mean of 69.2. Of the 63.4 that the ions add to the mean, 6.31 comes from the vibration at 54 cm⁻¹ (kinetic energy 68% Ti and 29% Ba), 5.25 from that at 86 cm⁻¹ (56% Ti, 34% Ba and 10% O) and 5.10 from that at 146 cm⁻¹ (66% Ti and 34% O). The polar vibrations' mean frequency, weighted by what each adds and taken over inverse squares, is 103 cm⁻¹.", "Optical vibrations at Γ, without the longitudinal shift, run from 47 to 807 cm⁻¹, and number 201. The lowest one's kinetic energy is 44% Ba, 41% Ti and 15% O, and the highest one's 80% O and 20% Ti. With the field that a long polar wave brings, the highest frequency in any direction is 825 cm⁻¹."]}, "run_times": {"this_calculation": ["Our DFT code, BLYP DFPT Γ-point phonons, permittivity and Born charges with their ground state (68 atoms, 18 k-points, further k-points of its own for the field's response): 7.0 min on 16 vCPUs (AMD EPYC)."]}}